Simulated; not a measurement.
{"material": "amorphous SiO₂/largely crystalline HfO₂ with an oxide layer of 50% Gd and 50% Sm", "family": "dipole layers between amorphous silica and largely crystalline hafnia", "design": {"dopant": "Sm", "codopant": "Gd", "share": 50}, "added_cations_1e14_per_cm2": {"Gd": 3.63, "Sm": 3.63}, "method": "Learned potentials made this structure. NEP89 quenched the two films, and PET-MAD relaxed them, and then, with every mass set to 25 u, melted the middle of the stack at 5000 K, held it at 3200 K for 4.5 ps, cooled it to 1400 K in 9 ps and then to 100 K, and relaxed it. r²SCAN in VASP at 420 eV (PAW, Γ point, dipole correction) then relaxed it for up to 12 steps, towards 0.12 eV/Å. Atoms tagged 0 stayed where the potentials put them, and those tagged 2 moved as one body. A threshold shift is the vacuum step of a blank, which is the same stack with a layer of HfO₂, less this stack's. The learned potential is poor for open 4f shells, so it melted Y in place of Gd, and only the DFT relaxation tells the two apart. There Gd is trivalent, with its 4f electrons held in the core, so their levels are left out of the gap. The learned potential is poor for open 4f shells, so it melted Y in place of Sm, and only the DFT relaxation tells the two apart. There Sm is trivalent, with its 4f electrons held in the core, so their levels are left out of the gap. Our DFT code has no PAW file of Eu, Gd or Yb with 4f in the core, so VASP calculated these cells. The undoped ones are our DFT code's.", "check_against_measurements": "This method missed its check: for six elements, differences between mean shifts were 0.32 V off, where 0.25 was allowed and predicting no change gives 0.44. That supports a large change's direction, and not its size. The other quantities are unchecked. Measured with Gd alone, in other stacks: about −0.35 V from a cap of unknown dose, though +0.11 V without the gate's silicon overlayer (Caraveo-Frescas et al., Applied Physics Letters, 2012). No measured shift was compared for Sm.", "limits": "There is no silicon channel, gate metal or fixed charge, and the layer was put at the interface by hand. The potentials have no explicit long-range electrostatics. PET-MAD's energies favour large dipoles more than r²SCAN's do, so it probably exaggerates differences between layers. The slab's free faces can set its gap. The melt's height is fixed by an assumed volume for each oxide, which the added thickness mostly repeats.", "note": "This is one small glass. Its step scatters from glass to glass by 0.6 to 1.2 V, depending on the layer, so only the mean of many is a prediction. A state's shares are of its weight inside VASP's PAW spheres, and another division would give other shares.", "caution": "Some of these results are doubtful; see the notes after them.", "zero_of_the_shifts": "The blank only adds HfO₂ to HfO₂, which should shift nothing, yet its vacuum step lies 0.26 ± 0.05 V from that of the stack with no layer, for an unknown cause. So the zero of these shifts is unsure by about that much, and those from the blank were mostly more negative than the measured ones.", "threshold_shift_of_all_cells_V": {"mean": -0.564, "standard_error": 0.083, "cells": 127, "mean_from_the_stack_with_no_layer": -0.296}, "r2SCAN": {"vacuum_step_hafnia_less_silica_eV": -1.079, "slab_gap_eV": 4.074, "highest_filled_state_shares": {"O": 0.95, "Si": 0.0, "Hf": 0.05, "Sm": 0.0, "Gd": 0.0}, "lowest_empty_state_shares": {"O": 0.21, "Si": 0.0, "Hf": 0.79, "Sm": 0.0, "Gd": 0.0}, "threshold_shift_V": 0.072, "largest_force_left_eV_per_angstrom": 0.31, "dopants": {"Gd": {"effective_coordination_number": 5.15, "oxygen_bond_angstrom": 2.298, "share_of_its_oxygens_on_Si": 0.56, "share_of_its_oxygens_on_Hf": 0.39}, "Sm": {"effective_coordination_number": 5.58, "oxygen_bond_angstrom": 2.361, "share_of_its_oxygens_on_Si": 0.35, "share_of_its_oxygens_on_Hf": 0.7}}, "Si_O_Si_bridges": 41, "oxygens_on_one_Si": 14, "O_O_bonds": 0}, "structure_from_the_learned_potentials": {"cell_angstrom": [10.5, 10.5, 29.0], "elements": "O Si O Si O O O O O O Si O Si O O O O Si O Si O O O Si O O Si O O O O Si Si Si O O Si O Si O O O O O O O Si Si Si O Si O Si Si O Si O O O O Si O Si Si O O O O O O Si O O Hf O O Hf Hf Hf Hf O Hf O O Hf O Hf Hf Hf Hf O Hf O O O Hf O O Hf Hf O O O O O O O O O O O Hf Hf O O O O O Hf O Hf Hf O Hf Hf O O O Hf O O O O O O O Hf O O O O O O O O O O Sm Sm Sm O O Sm Gd Gd O Gd Gd O O O O O O", "tags": "01110011101001001010010001100110000011100011000111010000011110111111101121121222211212222111122112211222212212121121222121121112222112111112121111111111111111111111", "positions_angstrom": [[3.092, 1.121, 7.433], [2.818, 9.246, 10.231], [8.618, 4.199, 10.272], [5.891, 9.649, 10.577], [2.183, 6.984, 5.641], [3.866, 6.94, 7.682], [1.67, 1.908, 9.726], [10.309, 8.636, 9.896], [5.109, 1.533, 13.026], [9.058, 6.115, 8.351], [5.771, 2.062, 11.652], [5.565, 9.463, 7.274], [1.804, 0.98, 8.398], [2.318, 7.689, 10.063], [3.583, 2.873, 5.619], [0.832, 9.074, 6.28], [7.341, 6.254, 14.57], [8.568, 6.41, 6.84], [2.062, 10.02, 9.056], [7.041, 9.083, 7.836], [3.903, 4.361, 7.916], [4.401, 9.271, 10.06], [1.005, 6.893, 7.953], [4.42, 4.039, 6.401], [9.868, 6.897, 5.951], [6.894, 9.222, 14.822], [7.926, 4.727, 14.552], [9.535, 0.22, 5.272], [8.294, 2.97, 7.901], [0.214, 1.443, 12.054], [6.185, 8.891, 11.947], [8.001, 0.454, 5.805], [0.483, 0.132, 6.007], [3.167, 1.306, 5.828], [6.786, 10.088, 5.067], [8.024, 4.979, 6.218], [7.883, 4.081, 11.684], [4.398, 6.028, 12.291], [1.143, 4.753, 9.975], [7.524, 7.674, 7.082], [7.779, 2.079, 5.626], [0.487, 0.898, 7.453], [6.952, 9.112, 9.444], [0.378, 6.116, 10.408], [7.997, 10.326, 7.334], [5.934, 3.531, 6.608], [3.774, 6.914, 6.038], [9.124, 4.351, 8.742], [1.432, 2.232, 11.327], [5.895, 0.803, 10.643], [7.532, 3.424, 6.55], [8.739, 4.27, 13.068], [3.947, 5.738, 8.789], [5.308, 9.598, 5.677], [4.627, 8.132, 5.326], [0.841, 7.464, 6.429], [4.285, 0.281, 5.26], [0.235, 4.09, 8.76], [8.978, 10.344, 13.298], [2.261, 9.529, 11.722], [3.563, 1.697, 13.565], [4.343, 5.45, 5.574], [0.749, 7.426, 9.494], [8.411, 9.799, 14.71], [1.079, 3.821, 11.294], [5.032, 3.462, 11.145], [7.32, 2.568, 11.905], [5.192, 5.807, 9.793], [2.772, 2.059, 12.184], [1.712, 0.873, 5.195], [5.224, 5.101, 11.275], [4.617, 5.563, 15.89], [3.759, 3.156, 21.927], [9.898, 1.324, 17.442], [0.299, 1.918, 15.678], [8.96, 8.402, 23.881], [4.531, 8.139, 18.73], [10.256, 3.151, 23.509], [2.345, 8.403, 22.408], [5.008, 3.151, 23.511], [6.48, 10.151, 22.119], [2.807, 3.089, 19.224], [8.408, 0.714, 15.592], [9.009, 6.65, 21.923], [1.464, 10.189, 19.308], [8.959, 1.404, 23.881], [10.256, 6.65, 23.509], [10.258, 10.15, 23.51], [7.593, 1.401, 22.406], [3.047, 6.795, 15.825], [3.503, 10.2, 18.609], [6.926, 3.193, 19.214], [5.948, 9.83, 19.056], [9.008, 10.15, 21.924], [3.71, 8.404, 23.884], [10.064, 8.433, 17.275], [5.141, 1.49, 16.493], [3.71, 4.908, 23.885], [2.344, 4.904, 22.41], [8.544, 6.539, 19.701], [5.097, 8.248, 16.844], [0.901, 4.901, 23.931], [3.71, 1.404, 23.884], [8.96, 4.903, 23.882], [1.231, 6.653, 22.12], [10.345, 5.854, 19.449], [9.01, 3.152, 21.923], [6.153, 8.4, 23.929], [4.873, 2.429, 19.445], [6.482, 3.151, 22.12], [1.938, 5.976, 14.397], [5.008, 10.15, 23.51], [4.685, 0.554, 20.061], [7.13, 1.324, 20.296], [6.152, 1.401, 23.932], [2.97, 6.935, 18.072], [1.231, 3.152, 22.122], [1.231, 10.153, 22.121], [7.594, 4.901, 22.406], [1.301, 2.027, 18.254], [2.343, 1.403, 22.41], [1.609, 6.692, 19.592], [2.548, 8.446, 20.268], [7.593, 8.402, 22.406], [8.3, 10.25, 19.775], [8.402, 2.41, 18.159], [7.94, 8.38, 20.327], [3.759, 10.152, 21.926], [5.007, 6.65, 23.509], [6.48, 6.651, 22.119], [3.76, 6.654, 21.925], [8.529, 7.091, 17.733], [10.118, 0.567, 19.548], [0.902, 8.402, 23.933], [2.614, 1.274, 20.326], [9.267, 4.709, 15.418], [5.048, 3.454, 16.044], [5.961, 6.87, 18.994], [7.603, 4.819, 20.179], [0.902, 1.401, 23.933], [2.365, 4.847, 20.124], [6.152, 4.9, 23.931], [0.289, 8.41, 19.199], [2.89, 0.514, 14.397], [3.372, 3.385, 17.369], [3.747, 7.904, 14.321], [6.774, 5.254, 11.789], [2.467, 1.509, 16.269], [10.347, 6.554, 14.659], [5.802, 7.608, 13.564], [8.549, 10.004, 17.786], [0.841, 10.147, 17.318], [6.485, 6.34, 16.972], [6.308, 10.272, 16.74], [0.01, 9.581, 11.836], [0.362, 7.762, 12.926], [2.457, 7.241, 12.608], [9.495, 1.985, 13.97], [3.582, 2.928, 14.665], [9.385, 8.644, 15.329], [6.775, 3.648, 14.856], [6.256, 4.187, 17.624], [0.939, 7.27, 16.442], [2.666, 5.228, 9.72]]}, "structure_after_r2SCAN": {"cell_angstrom": [10.5, 10.5, 29.0], "elements": "O Si O Si O O O O O O Si O Si O O O O Si O Si O O O Si O O Si O O O O Si Si Si O O Si O Si O O O O O O O Si Si Si O Si O Si Si O Si O O O O Si O Si Si O O O O O O Si O O Hf O O Hf Hf Hf Hf O Hf O O Hf O Hf Hf Hf Hf O Hf O O O Hf O O Hf Hf O O O O O O O O O O O Hf Hf O O O O O Hf O Hf Hf O Hf Hf O O O Hf O O O O O O O Hf O O O O O O O O O O Sm Sm Sm O O Sm Gd Gd O Gd Gd O O O O O O", "tags": "01110011101001001010010001100110000011100011000111010000011110111111101121121222211212222111122112211222212212121121222121121112222112111112121111111111111111111111", "positions_angstrom": [[3.092, 1.121, 7.433], [2.863, 9.255, 10.209], [8.635, 4.256, 10.23], [5.923, 9.639, 10.559], [2.183, 6.984, 5.641], [3.866, 6.94, 7.682], [1.728, 1.925, 9.719], [10.3, 8.634, 9.835], [5.243, 1.583, 12.98], [9.058, 6.115, 8.351], [5.896, 2.064, 11.59], [5.565, 9.463, 7.274], [1.804, 0.98, 8.398], [2.333, 7.706, 10.034], [3.583, 2.873, 5.619], [0.832, 9.074, 6.28], [7.829, 6.286, 14.6], [8.568, 6.41, 6.84], [2.057, 10.026, 9.061], [7.041, 9.083, 7.836], [3.903, 4.361, 7.916], [4.437, 9.296, 10.006], [1.005, 6.893, 7.953], [4.42, 4.039, 6.401], [9.868, 6.897, 5.951], [7.031, 9.123, 14.806], [8.146, 4.686, 14.496], [9.535, 0.22, 5.272], [8.294, 2.97, 7.901], [0.361, 1.465, 12.088], [6.196, 8.87, 11.925], [8.001, 0.454, 5.805], [0.483, 0.132, 6.007], [3.167, 1.306, 5.828], [6.786, 10.088, 5.067], [8.024, 4.979, 6.218], [7.95, 4.122, 11.654], [4.402, 5.933, 12.26], [1.151, 4.766, 9.965], [7.524, 7.674, 7.082], [7.779, 2.079, 5.626], [0.487, 0.898, 7.453], [6.978, 9.083, 9.435], [0.394, 6.128, 10.401], [7.997, 10.326, 7.334], [5.934, 3.531, 6.608], [3.774, 6.914, 6.038], [9.141, 4.363, 8.715], [1.534, 2.267, 11.325], [5.986, 0.786, 10.606], [7.532, 3.424, 6.55], [8.868, 4.332, 12.975], [3.947, 5.738, 8.789], [5.308, 9.598, 5.677], [4.627, 8.132, 5.326], [0.841, 7.464, 6.429], [4.285, 0.281, 5.26], [0.256, 4.1, 8.739], [9.006, 10.355, 13.148], [2.353, 9.534, 11.713], [3.719, 1.822, 13.529], [4.343, 5.45, 5.574], [0.759, 7.433, 9.482], [8.455, 9.881, 14.571], [1.112, 3.839, 11.282], [5.144, 3.441, 11.037], [7.423, 2.598, 11.843], [5.218, 5.805, 9.763], [2.901, 2.161, 12.158], [1.712, 0.873, 5.195], [5.274, 5.07, 11.232], [4.865, 5.814, 15.718], [4.09, 3.449, 21.807], [10.304, 1.761, 17.615], [0.484, 1.888, 15.742], [9.291, 8.696, 23.762], [4.702, 8.444, 18.627], [10.588, 3.444, 23.39], [2.676, 8.697, 22.289], [5.34, 3.445, 23.391], [6.811, 10.445, 22.0], [3.122, 3.417, 19.194], [8.277, 0.836, 15.329], [9.34, 6.944, 21.804], [1.737, 10.387, 19.397], [9.291, 1.698, 23.762], [10.588, 6.944, 23.39], [10.589, 10.444, 23.391], [7.925, 1.695, 22.286], [3.161, 6.921, 15.765], [3.716, 10.517, 18.525], [7.201, 3.512, 19.135], [6.178, 10.091, 18.981], [9.34, 10.444, 21.804], [4.042, 8.698, 23.765], [10.343, 8.819, 17.209], [5.315, 1.726, 16.439], [4.041, 5.202, 23.766], [2.675, 5.198, 22.29], [9.005, 6.834, 19.63], [5.256, 8.532, 16.772], [1.232, 5.195, 23.812], [4.041, 1.698, 23.764], [9.291, 5.197, 23.762], [1.563, 6.947, 22.001], [10.716, 5.995, 19.325], [9.342, 3.445, 21.803], [6.484, 8.694, 23.81], [5.172, 2.712, 19.358], [6.813, 3.444, 22.001], [2.033, 6.006, 14.452], [5.339, 10.444, 23.391], [4.979, 0.854, 19.954], [7.42, 1.614, 20.191], [6.484, 1.695, 23.812], [3.184, 7.158, 17.988], [1.562, 3.445, 22.002], [1.562, 10.447, 22.002], [7.926, 5.195, 22.286], [1.512, 2.562, 18.294], [2.675, 1.696, 22.29], [1.901, 6.928, 19.515], [2.85, 8.707, 20.168], [7.925, 8.696, 22.287], [8.576, 10.527, 19.692], [8.675, 2.746, 18.12], [8.249, 8.66, 20.215], [4.09, 10.446, 21.806], [5.339, 6.944, 23.39], [6.812, 6.945, 21.999], [4.091, 6.948, 21.806], [8.884, 7.384, 17.68], [10.435, 0.833, 19.577], [1.233, 8.695, 23.814], [2.914, 1.565, 20.229], [9.474, 4.338, 15.313], [5.198, 3.702, 15.965], [6.062, 7.164, 18.941], [7.94, 5.167, 20.035], [1.233, 1.694, 23.814], [2.725, 5.164, 20.09], [6.484, 5.194, 23.812], [0.507, 8.604, 19.206], [3.091, 0.624, 14.375], [3.639, 3.695, 17.343], [3.8, 7.969, 14.238], [6.809, 5.277, 11.798], [2.812, 1.506, 16.348], [10.377, 6.662, 14.719], [5.921, 7.481, 13.544], [8.896, 10.372, 17.73], [1.178, 10.439, 17.448], [6.738, 6.641, 16.93], [6.553, 10.52, 16.648], [0.061, 9.634, 11.765], [0.411, 7.789, 12.914], [2.506, 7.222, 12.56], [9.679, 2.099, 14.043], [3.777, 3.07, 14.606], [9.567, 8.919, 15.326], [6.83, 3.805, 14.71], [6.493, 4.409, 17.524], [1.17, 7.609, 16.376], [2.677, 5.242, 9.723]]}, "notes_on_the_results": {"known_limit": "Where our DFT code holds a lanthanide's 4f shell in the core, it uses pslibrary's PAW files with an added f projector. That projector was set by agreement with VASP, so a repeat in VASP isn't wholly independent. "}, "run_times": ["melt and quench of 2 cells with the learned potential PET-MAD, 64 runs (164 atoms): 3,923 to 6,856 s each on 4 vCPUs (AMD EPYC).", "r²SCAN relaxation in VASP, 127 runs (164 atoms): 1,276 to 7,498 s each on 16 vCPUs (AMD EPYC, Intel Xeon).", "HSE06 single point in VASP, 4 runs (164 atoms): 1,474 to 2,266 s each on 16 vCPUs (AMD EPYC)."]}